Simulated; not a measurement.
{"formula": "LaY3", "space_group": "Cmmm", "property": "magnetic ground state among collinear orders", "method": {"name": "r²SCAN", "program": "dft", "known_error": "On metals with no moment on V to Ni or in an f shell in our tests, it told rightly whether a magnet has a net moment or is an antiferromagnet in 4 of 7, gave moments to 7 of 18 that have no magnetic order, and made weak magnets' moments several times too large. Its competing phases and elements may have used any of our builds. Put on one zero, their energies agreed within 0.13 meV per atom in nine of ten, but about one magnetic run in fifty ended in another state."}, "notes": ["The moments are spins alone, and a site's is that within a sphere whose radius is about 0.4 of its atom's shortest bond.", "A label such as Y2 counts that element's sites, in the structure's order."], "caution": "Some of these results are doubtful; see the notes after them.", "values": {"magnetic_order": "antiferromagnetic", "kind_of_order_is_decided_in_this_method": true, "net_moment_μB_per_formula_unit": 0.0, "site_moments_μB": {"Y2": [0.42, -0.42]}, "list_of_orders": [{"order": "the ground state's order (spins opposed in none of the Y2–Y2 pairs at 3.65 Å and all at 5.06 Å)", "energy_meV_per_magnetic_atom": -3.8}, {"order": "spins opposed in all of the Y2–Y2 pairs at 3.65 Å and none at 5.06 Å (0.2 μB on Y)", "energy_meV_per_magnetic_atom": -2.7}, {"order": "no moments", "energy_meV_per_magnetic_atom": 0}]}, "structure": {"cell": {"a": 7.349, "b": 10.149, "c": 3.693}, "sites": [["La", "2a", 0, 0, 0], ["Y", "2b", 0.5, 0, 0], ["Y", "4f", 0.25, 0.25, 0.5]], "relaxed_in": "r²SCAN", "starting_structure": "a calculated one from the Alexandria database"}, "ground_state": {"method": "r²SCAN", "program": "dft", "energy_above_hull_meV_per_atom": 59}, "notes_on_the_results": {"notes": ["By their coarse meshes of k-points, the list's energies can be several meV off.", "Another structure of this formula, one built by analogy with a form of LaTb₃, in space group P6_3/mmc, lies 34 meV per atom below the crystal.", "Spins are parallel out to 3.69 Å, and opposed in all of the Y2–Y2 pairs at 5.07 Å and in none at 5.21 Å. The spins form alternating (010) layers, 5.1 Å apart. Only some starts reach its moments, and DFT often gives such a metal moments that the real one lacks, so this one's may not be real.", "This is the lowest state found from 11 collinear starts. The list's distances and energies, per magnetic atom, are from rougher runs with fewer k-points, on the structure relaxed from parallel spins. With the two compared states relaxed and with the full k-points, this state lies 4.0 meV per magnetic atom below the state without moments. The atoms that count as magnetic here are 2/3 of the Y."]}}